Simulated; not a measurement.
{"formula": "La2Ir2Pt2P3", "space_group": "I-4m2", "property": "Mössbauer parameters", "of": {"nucleus": "193Ir"}, "method": {"name": "r²SCAN", "program": "dft", "known_error": "These runs use's own PAW data, which differ from the ground state's."}, "notes": ["Spin–orbit coupling is left out, which can move the gradients at and beside Ir and Pt. In our tests it moved some heavy elements' by next to nothing, and Bi's in Bi₂Se₃ by over half."], "values": {"sites": {"Ir": {"isomer_shift_mm_per_s": -0.65, "quadrupole_splitting_mm_per_s": -1.98, "Vzz_1e21_V_per_m2": -12.8, "asymmetry": 0.2, "Vzz_axis": "along c"}}}, "structure": {"cell": {"a": 4.11, "c": 19.513}, "sites": [["La", "4e", 0, 0, 0.1272], ["Ir", "4f", 0, 0.5, 0.501], ["Pt", "4e", 0, 0, 0.3073], ["P", "2c", 0, 0.5, 0.25], ["P", "4e", 0, 0, 0.4293]], "relaxed_in": "r²SCAN", "starting_structure": "a calculated one, made by putting other elements into a structure from the Materials Project or the Crystallography Open Database and relaxing it with the learned potential PET-OMat"}, "ground_state": {"method": "r²SCAN", "program": "dft", "energy_above_hull_meV_per_atom": 0, "magnetic_order": "none"}, "notes_on_the_results": {"notes": ["The parameters are for atoms at rest. Velocities are for the γ ray of 73 keV. The splitting has the sign of eQVzz, for the ground level's tabulated quadrupole moment Q of +751 mb (Stone, IAEA, INDC(NDS)-0833, 2021).", "By Löwdin's projections in the DFT code, Ir's d orbitals hold 8.00 electrons, and dxy + dx²−y² − (dxz + dyz)/2 − dz² is −0.13, with z along the axis of Vzz. These counts move charge from anions to cations, so they compare only between sites with like neighbours, and to about 0.03 electron. A positive imbalance makes Vzz more positive, but uneven p orbitals, which aren't counted, often outweigh it.", "The isomer shift is against Ir metal, from the density at the nucleus by a straight line that is fitted to the measured shifts of 7 sites. So few sites make the known error itself unsure, and five of them are complex ions, which we calculated in salts of our own choice."]}, "run_times": {"this_property": ["r²SCAN single point with electric field gradients (9 atoms, 2,352 k-points): 86 s on 4 vCPUs (Intel Xeon).", "r²SCAN single point with electric field gradients on a coarser k-mesh as a check (9 atoms, 1,152 k-points): 55 s on 4 vCPUs (Intel Xeon).", "r²SCAN single point (9 atoms, 576 k-points): 33 s on 4 vCPUs (AMD EPYC).", "Together these used 12 vCPU-minutes."]}}